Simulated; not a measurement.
{"formula": "CsLiHfSe3", "space_group": "Cmcm", "property": "effective masses", "method": {"name": "r²SCAN+rVV10 without spin–orbit coupling or phonons, as the bare bands' conductivity masses, averaged over each edge's carriers at 300 K", "program": "The DFT code and BoltzTraP2 26.3.1", "known_error": "In our tests against HSE06 with spin–orbit coupling, r²SCAN's mean masses were 8% off for the electrons of 12 semiconductors and 13% off for the holes of nine, which were mostly too light."}, "notes": ["A carrier's mass is the harmonic mean over directions.", "The distance to the next band is the least at one k-point, among the states within 0.1 eV of the edge.", "Values are capped at 50 mₑ. A heavier mass is only rough, and the interpolation's noise can make it far too light.", "Coordinates of k are in the reciprocal axes of the conventional cell.", "The remaining notes are on the crystal's structure and ground state.", "The gap in r²SCAN+rVV10 is typically 20 to 30% too narrow, by our tests.", "With spin–orbit coupling a gap in r²SCAN+rVV10 is usually too narrow, so it needn't be nearer the real one than the gap without."], "values": {"electron_mass_mₑ": 0.54, "electron_masses_by_direction_mₑ": {"along a": 0.36, "along c": 0.36, "along b": "over 50"}, "electron_density_of_states_mass_mₑ": 1.8, "effective_density_of_conduction_states_at_300_K_per_cm3": 6.1e+19, "conduction_bottom_at": "zone-boundary point k = (0.5, 0.5, 0)", "distance_to_the_next_conduction_band_eV": 0.09, "hole_mass_mₑ": 0.46, "hole_masses_by_direction_mₑ": {"along a": 0.21, "along c": 0.59, "along b": 5.9}, "hole_density_of_states_mass_mₑ": 0.78, "effective_density_of_valence_states_at_300_K_per_cm3": 1.7e+19, "valence_top_at": "Γ", "distance_to_the_next_valence_band_eV": 0.07}, "structure": {"cell": {"a": 3.937, "b": 15.591, "c": 10.401}, "sites": [["Cs", "4c", 0, 0.2596, 0.25], ["Li", "4c", 0, 0.5421, 0.25], ["Hf", "4a", 0, 0, 0], ["Se", "4c", 0, 0.9507, 0.25], ["Se", "8f", 0, 0.3851, 0.5418]], "relaxed_in": "r²SCAN+rVV10", "starting_structure": "a calculated one from the Open Quantum Materials Database"}, "ground_state": {"method": "r²SCAN+rVV10", "program": "dft", "energy_above_hull_meV_per_atom": 0, "magnetic_order": "none"}, "notes_on_the_results": {"notes": ["Electrons, whose edge lies at the zone-boundary point k = (0.5, 0.5, 0): 0.36 mₑ along a, 0.36 along c and 85 along b, with a harmonic mean of 0.54. Their density-of-states mass, with all bands and valleys, is 1.81 mₑ. At the edge's own wavevector, the next band lies 0.85 eV higher. Among the states within 0.1 eV of the edge, that vertical distance falls to about 0.09 eV."]}, "run_times": {"this_property": ["r²SCAN+rVV10 single point with band energies, 6 runs (12 atoms, 48 k-points): from 10 s (bands at 169 k-points) to 31 s (bands at 320 k-points) on 16 vCPUs, summing to 1.9 min.", "r²SCAN+rVV10 single point with band energies (12 atoms, 48 k-points, bands at 1 k-point): 12 s on 4 vCPUs (Intel Xeon).", "BoltzTraP2, band interpolation and Boltzmann transport (12 atoms, 5 bands, 690 irreducible k-points): 23 s on 4 vCPUs (AMD EPYC).", "Together these used 33 vCPU-minutes."]}}